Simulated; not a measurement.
{"formula": "Bi14Mo5O36", "space_group": "C2", "property": "Bader charges", "method": {"name": "r²SCAN, with Bader's analysis of the density", "program": "our DFT code", "known_error": "In our tests on over 100 crystals, our DFT code's and VASP's mean charges of an element differed by 0.01 e in the median, and by about 0.3 e at most, in perchlorates, where our DFT code's match a calculation with all the electrons."}, "notes": ["Sites are numbered by element in the order of the structure's list, and are given only where an element's atoms differ by 0.05 e or more.", "A Bader charge is not an oxidation state: in a salt it's usually smaller, and in an alloy it also counts how the atoms share the space.", "Our own script averages the atoms' charges, and gives any maximum of the density on a bond between two like atoms of a non-metal or metalloid to those atoms.", "The values leave out spin–orbit coupling."], "values": {"mean_charges_e": {"Bi": 2.0, "Mo": 2.73, "O": -1.16}, "charges_of_unlike_sites_e": {"Bi1": 2.04, "Bi2": 2.01, "Bi3": 2.04, "Bi4": 2.0, "Bi5": 1.99, "Bi6": 1.96, "Bi7": 1.94, "O1": -1.25, "O2": -1.24, "O3": -1.09, "O4": -1.08, "O5": -1.09, "O6": -1.1, "O7": -1.26, "O8": -1.25, "O9": -1.04, "O10": -1.1, "O11": -1.1, "O12": -1.24, "O13": -1.24, "O14": -1.12, "O15": -1.07, "O16": -1.06, "O17": -1.22, "O18": -1.24, "O19": -1.25}, "mean_basin_volumes_Å3": {"Bi": 18.9, "Mo": 10.0, "O": 14.4}}, "structure": {"cell": {"a": 34.482, "b": 5.665, "c": 8.664, "beta": 99.48}, "sites": [["Bi", "4c", 0.0263, 0, 0.327], ["Bi", "4c", 0.0518, 0.5, 0.6067], ["Bi", "4c", 0.1049, 0.4772, 0.2676], ["Bi", "4c", 0.1301, 0.9735, 0.557], ["Bi", "4c", 0.1805, 0.0077, 0.2252], ["Bi", "4c", 0.2101, 0.5616, 0.5322], ["Bi", "4c", 0.2414, 0.0032, 0.8111], ["Mo", "2a", 0, 0.4906, 0], ["Mo", "4c", 0.0813, 0.9862, 0.94], ["Mo", "4c", 0.1611, 0.5157, 0.9007], ["O", "2b", 0, 0.2136, 0.5], ["O", "2b", 0, 0.7106, 0.5], ["O", "4c", 0.0137, 0.3199, 0.8451], ["O", "4c", 0.0393, 0.6707, 0.0896], ["O", "4c", 0.0451, 0.8552, 0.7942], ["O", "4c", 0.0683, 0.1389, 0.1049], ["O", "4c", 0.0733, 0.2666, 0.4287], ["O", "4c", 0.0764, 0.7555, 0.4466], ["O", "4c", 0.1052, 0.1895, 0.8351], ["O", "4c", 0.1181, 0.7768, 0.0165], ["O", "4c", 0.1282, 0.6139, 0.7291], ["O", "4c", 0.1497, 0.2128, 0.3777], ["O", "4c", 0.1525, 0.7272, 0.3924], ["O", "4c", 0.1559, 0.3711, 0.0839], ["O", "4c", 0.1918, 0.3157, 0.819], ["O", "4c", 0.195, 0.7467, 0.9577], ["O", "4c", 0.198, 0.9095, 0.6251], ["O", "4c", 0.2317, 0.7313, 0.3422], ["O", "4c", 0.2329, 0.2142, 0.3064]], "relaxed_in": "r²SCAN", "starting_structure": "a calculated one from the Materials Project"}, "ground_state": {"method": "r²SCAN", "program": "our DFT code", "energy_above_hull_meV_per_atom": 1, "magnetic_order": "none"}, "notes_on_the_results": {"notes": ["The remaining notes are on the crystal's structure and ground state.", "Without spin–orbit coupling, a wide gap in r²SCAN of an oxide of Bi is typically within about 10% of the measured edge of absorption."]}, "run_times": {"this_property": ["Our DFT code, r²SCAN single point with Bader charges (55 atoms, 60 k-points): 62 s on 16 vCPUs (AMD EPYC)."]}}